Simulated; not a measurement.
{"film": "amorphous InGaZnO₄ of low density (4.75 g/cm³)", "defect": "one added H", "method": "Plane-wave PAW DFT in VASP 6.6.1, with the potentials In_d, Ga_d_GW, Zn, O and H, at 450 eV, in a periodic amorphous cell of about 72 metal atoms, made self-consistent at the one k-point (¼, ¼, ¼). Each run begins with a rough one in PBEsol, which in a charged cell gives a BRMIX warning, as it starts from neutral atoms. Every run is a single point at a structure that r²SCAN relaxed in our DFT code, in a cell that a learned potential had quenched. A defect's structure is a minimum from a search about one site. It needn't be the lowest there, nor its charge the stable one. The cell has one defect for about 100 O, and a uniform background cancels any charge. Its O are matched to the perfect film's by the least movement, which also names any vacant site, and a distance from the defect is from the nearest of that site and its H. r²SCAN and LAK are meta-GGAs, and HSE06 is a screened hybrid. A quadrupole coupling, as NMR sees it, is C_Q = eQV_zz/h, where V_zz is the largest principal value in size of the electric field gradient at the nucleus, with the atoms at rest and no spin. η is that tensor's asymmetry, from 0 to 1, and near 1 the sign of C_Q means little. Q is 2.85783 for ²H, −25.58 for ¹⁷O, 772 for ¹¹⁵In, 107 for ⁷¹Ga and 122 for ⁶⁷Zn, in mb (Pyykkö, Mol. Phys. 116, 1328, 2018), the last good to 8%. The cores are frozen, so their polarisation is left out. The atoms described are any H, any hydroxyl's O, the nearest metal to any H on metal and, where electrons are trapped, the nearby metal or pair of metals whose spheres gain most s electrons in r²SCAN. Beside an H, those must also match the metals that hold the electrons in our DFT code. If that leaves no O or no metal, the most changed one is added, which is that within 4 Å whose 1s level the defect moves most, up or down. In, Ga and Zn count as bonded to O within 2.65, 2.35 and 2.5 Å, and to H within 2.45, 2.2 and 2.25, and H to O within 1.3.", "film's_making": "The film is modelled by 8 cubic, periodic and stoichiometric cells of 168 atoms, with no surface and no hydrogen of their own. A learned potential cooled each from a melt, at 10 K/ps from 1,900 to 700 K, in a swollen box that it then released, which left it less dense, with wider voids. r²SCAN relaxed the cells to zero pressure, though a cube keeps a shear stress of about 1 GPa, and aged them: it put a vacancy (neutral, and +2) or a proton at each O, or a hydride beside each metal atom, relaxed, undid that and relaxed again, and kept any form that was over 0.04 eV lower with no O–O or metal–metal bond. A wider search can still find lower ones. A sputtered or ALD film isn't made so, and its structure may differ.", "known_errors": "Against PySCF's r²SCAN with all electrons in 11 small molecules, the gradients at In, Ga and Zn were on average 10 to 12% too small with the usual potentials, and 2 to 4% with semicore ones, which free the next s and p shells. With either they were about 4% too small at O, and 3% too large at H. In four cells of amorphous InGaZnO₄, semicore potentials raised In's by 10%, Ga's by 9% and Zn's by 4%. No value here is corrected for that. In five defects' cells with the usual potentials, a cutoff of 600 eV or four k-points moved an element's in r²SCAN by under 1% on average. No larger cell was tried, and no second code has repeated a film.", "lab_check": "Against seven measured couplings of Zn, Ga and O in crystalline oxides and hydroxides, r²SCAN's median miss was 20%, which misses our bar of 15%, LAK's 20% and HSE06's 18%. r²SCAN's were 20 to 26% too small at three Ga, 43% at the one Zn, and up to 17% too large at three O. With semicore potentials, which we tried afterwards, its median miss was 18%. We found none at In or H, or in a film.", "series": "Quadrupole couplings: added H atoms in amorphous InGaZnO₄ of low density (4.75 g/cm³)", "cell": {"name": "cell 1, site 143", "atoms_with_no_defect": "In24 Ga24 Zn24 O96", "side_Å": 13.92, "film's_density_g/cm³": 4.75}, "charge": "+1", "hydrogen_is": "a hydroxyl", "atoms_within_4_Å_of_the_defect_or_described_below,_by_their_numbers_in_this_cell,_xyz_in_Å": "H 168: 0.00 0.00 0.00; O 143: -0.13 0.95 -0.13; In 22: -1.55 1.76 1.38; In 14: -0.78 1.54 -2.21; Zn 62: 1.94 2.03 -0.52; O 162: -2.66 0.08 1.15; O 98: -2.37 -0.36 -2.07; O 101: 2.57 -1.22 -1.48; In 19: -2.88 -1.42 -0.24; O 72: -1.50 -2.78 -1.09; O 137: -0.11 -0.03 -3.38; O 132: 0.79 2.85 -1.78; O 123: 2.50 2.18 1.30; In 7: -1.05 -1.84 -2.91; O 124: -0.22 3.45 1.76; In 13: 1.86 -0.64 -3.40", "about_this_form": ["A wider search in r²SCAN has since found a lower form at this site and charge.", "The film doesn't go back once this defect is undone, so its changes include a lasting rearrangement."], "nuclei": [{"nucleus": "²H of atom 168", "is": "a hydroxyl's H", "neighbours_(and_how_many_O_each_metal_has)": "nearest O at 0.966 and 2.90 Å; its O has In at 2.23 Å (5 O), In at 2.26 Å (5 O), Zn at 2.37 Å (4 O)", "C_Q_MHz": {"r²SCAN": 0.308, "LAK": 0.309, "HSE06": 0.309}, "η": {"r²SCAN": 0.02, "LAK": 0.02, "HSE06": 0.02}}, {"nucleus": "¹⁷O of atom 143", "is": "a hydroxyl's O", "neighbours_(and_how_many_O_each_metal_has)": "In at 2.23 Å (5 O), In at 2.26 Å (5 O), Zn at 2.37 Å (4 O); H at 0.966 Å", "from_the_defect_Å": 0.97, "in_the_perfect_film": "In at 2.11 Å (5 O), In at 2.14 Å (5 O), In at 2.26 Å (5 O)", "moved_from_there_Å": 0.61, "in_the_perfect_film_in_r²SCAN": {"C_Q_MHz": 3.69, "η": 0.21}, "C_Q_MHz": {"r²SCAN": -6.7, "LAK": -6.93, "HSE06": -6.7}, "η": {"r²SCAN": 0.43, "LAK": 0.39, "HSE06": 0.45}}, {"nucleus": "¹¹⁵In of atom 14", "is": "the most changed metal within 4 Å", "neighbours": "O at 2.07, 2.08, 2.09, 2.26 and 2.49 Å; nearest metal Ga at 3.21 Å", "from_the_defect_Å": 2.81, "in_the_perfect_film": "O at 2.10, 2.11, 2.11, 2.12 and 2.52 Å; nearest metal Ga at 3.20 Å", "moved_from_there_Å": 0.24, "in_the_perfect_film_in_r²SCAN": {"C_Q_MHz": -127, "η": 0.92}, "C_Q_MHz": {"r²SCAN": 301, "LAK": 297, "HSE06": 320}, "η": {"r²SCAN": 0.72, "LAK": 0.72, "HSE06": 0.7}}], "other_atoms_within_4_Å": {"columns": "the atom (and its neighbours), its distance from the defect in Å, C_Q in MHz in the perfect film in r²SCAN, the same here in r²SCAN, LAK and HSE06, and η here in r²SCAN", "rows": ["In 22 (5 O) 2.72 277 212 209 227 0.95", "Zn 62 (4 O, was 3 O) 2.86 49.9 39.6 40.4 40.3 0.66", "O 162 (In2Zn) 2.90 4.09 5.56 5.11 5.78 0.42", "O 98 (In4) 3.17 -1.96 2.04 2.02 2.05 0.76", "O 101 (In2Ga) 3.21 4.44 4.02 3.66 4.25 0.31", "In 19 (5 O) 3.22 390 343 338 359 0.15", "O 72 (In2Ga) 3.35 -4.58 3.76 -3.47 3.98 0.97", "O 137 (In3) 3.38 3.86 -3.88 -3.66 -4.06 0.97", "O 132 (InZn2) 3.46 5.87 5.66 5.28 5.88 0.10", "O 123 (InGaZn) 3.56 5.23 5.21 4.73 5.42 0.22", "In 7 (5 O) 3.60 233 263 258 276 0.69", "O 124 (In2GaZn) 3.88 -3.19 -3.08 -2.86 -3.25 0.61", "In 13 (5 O) 3.93 232 223 220 233 0.86"]}, "run_times": ["r²SCAN ground state, with core levels and field gradients, in VASP, 2 runs (168 to 169 atoms): 598 to 685 s each on 16 vCPUs (AMD EPYC, Intel Xeon).", "LAK ground state, with core levels and field gradients, in VASP (169 atoms): 620 s on 16 vCPUs (Intel Xeon).", "HSE06 ground state, with core levels and field gradients, in VASP (169 atoms): 2,504 s on 16 vCPUs (Intel Xeon)."]}